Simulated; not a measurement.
{"formula": "LaFe4Sb12", "space_group": "Im-3", "property": "the elastic constants, and the bulk, shear and Young's moduli", "method": {"name": "small strains, starting from the crystal as relaxed in optB86b-vdW", "program": "VASP 6.6.1", "run_in": "optB86b-vdW", "as_run": ["VASP strained the relaxed crystal, in optB86b-vdW."], "in_general": "The cell is strained slightly along each independent direction, its atoms are relaxed, and the elastic constants are read from the stresses, in the ground state's own method and magnetic order. The moduli are Hill's means for a dense polycrystal at 0 K. They say how a perfect crystal gives at first, and nothing of when it yields or breaks. Our DFT code, VASP or ABINIT gives the forces and stresses, and our own scripts fit the constants to them. Outside our DFT code they also relax the atoms, and they correct VASP's stress for its cutoff."}, "notes": ["VASP strained the relaxed crystal, in optB86b-vdW."], "structure": {"cell": {"a": 9.133}, "sites": [["La", "2a", 0, 0, 0], ["Fe", "8c", 0.25, 0.25, 0.25], ["Sb", "24g", 0, 0.1628, 0.3353]], "relaxed_in": "optB86b-vdW", "starting_structure": "a calculated one from the Materials Project"}, "values": {"bulk_modulus_in_GPa": 92, "shear_modulus_in_GPa": 59, "Young's_modulus_in_GPa": 146}, "notes_on_the_results": {"notes": ["Elastic constants in GPa (atoms relaxed under strains of about 2%): C₁₁ = 201, C₁₂ = 37.8, C₄₄ = 47.5.", "A polycrystal, by Hill's mean: bulk modulus 92.2 GPa, shear modulus 59.1 GPa, Young's modulus 146 GPa, Poisson's ratio 0.24."]}, "run_times": {"this_calculation": ["The learned potential PET-OMat, finite-difference Hessian to precondition DFT's relaxation, 3 runs (17 atoms): 10 to 12 s each on 4 vCPUs (AMD EPYC), summing to 33 s.", "VASP, optB86b-vdW relaxation in a fixed cell for the elastic constants, 3 runs (17 atoms, 8×8×8 k-mesh, spin-polarised): from 30 min (2 steps) to 3.3 h (3 steps) on 32 vCPUs (AMD EPYC), summing to 6.6 h.", "Together these used 212 vCPU-hours."]}}